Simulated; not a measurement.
{"formula": "NiIrGa", "space_group": "C2/m", "property": "electric field gradients and quadrupole couplings", "method": {"name": "r²SCAN", "program": "our DFT code", "known_error": "These runs use our DFT code's usual PAW data, as the ground state did."}, "notes": ["The gradients are for atoms at rest. Vzz is the tensor's principal value of largest size. A coupling is the size of eQVzz/h, for the isotope's tabulated quadrupole moment Q (Stone, IAEA, INDC(NDS)-0833, 2021). A site's number counts its element's sites in the structure's order.", "Spin–orbit coupling is left out, which can move the gradients at and beside Ir. In our tests it moved some heavy elements' by next to nothing, and Bi's in Bi₂Se₃ by over half.", "The gradients are those of the magnetic state, whose order, uneven filling of the orbitals or slight distortion can give a site a gradient or an asymmetry that the structure's symmetry forbids. Where it makes a site's atoms differ, the largest is given. An NQR line leaves out the hyperfine field of that order, which would split it.", "The remaining notes are on the crystal's structure and ground state.", "r²SCAN can give a metal moments that are too large, or that the real one lacks, and can choose the wrong order."], "caution": "Some of these results are doubtful; see the notes after them.", "values": {"sites": {"Ni1": {"Vzz_1e21_V_per_m2": -1.51, "asymmetry": 0.22, "isotope": "61Ni", "quadrupole_coupling_size_MHz": 5.91, "highest_NQR_line_MHz": 2.98}, "Ni2": {"Vzz_1e21_V_per_m2": 1.78, "asymmetry": 0.28, "isotope": "61Ni", "quadrupole_coupling_size_MHz": 6.98, "highest_NQR_line_MHz": 3.53}, "Ir": {"Vzz_1e21_V_per_m2": 14.0, "asymmetry": 0.26, "Vzz_axis": "at 51° to its shortest bond (to Ga)", "isotope": "191Ir", "quadrupole_coupling_size_MHz": 277, "highest_NQR_line_MHz": 140}, "Ga": {"Vzz_1e21_V_per_m2": -2.96, "asymmetry": 0.08, "isotope": "69Ga", "quadrupole_coupling_size_MHz": 12.2, "highest_NQR_line_MHz": 6.13}}}, "structure": {"cell": {"a": 7.896, "b": 3.875, "c": 5.157, "beta": 101.46}, "sites": [["Ni", "2a", 0, 0, 0], ["Ni", "2c", 0, 0, 0.5], ["Ir", "4i", 0.3314, 0, 0.1779], ["Ga", "4i", 0.3413, 0, 0.6764]], "relaxed_in": "r²SCAN", "starting_structure": "a calculated one from the Alexandria database"}, "ground_state": {"method": "r²SCAN", "program": "our DFT code", "energy_above_hull_meV_per_atom": 17, "magnetic_order": "ferromagnetic"}, "notes_on_the_results": {"notes": ["By Löwdin's projections in our DFT code, Ir's d orbitals hold 8.15 electrons, and dxy + dx²−y² − (dxz + dyz)/2 − dz² is −0.03, with z along the axis of Vzz. These counts move charge from anions to cations, so they compare only between sites with like neighbours, and to about 0.03 electron. A positive imbalance makes Vzz more positive, but uneven p orbitals, which aren't counted, often outweigh it.", "The gradient at Ir is less sure than the known error says.", "The gradient at Ni1 and Ni2 is less sure than the known error says. In our repeats of gradients over 0.3 × 10²¹ V/m² that passed our other checks, our DFT code's and VASP's sizes differed by over a quarter at 17 of 48 sites of Ni, against 4% of the sites of most other elements.", "At Ni1, Ni2 and Ga, a coarser mesh of k-points may change the gradient by up to a quarter, or by 0.04 × 10²¹ V/m² where it is small."]}, "run_times": {"this_property": ["Our DFT code, r²SCAN single point with electric field gradients (6 atoms, 5,184 k-points, spin-polarised): 3.5 min on 16 vCPUs (Intel Xeon).", "Our DFT code, r²SCAN single point with electric field gradients on a coarser k-mesh as a check (6 atoms, 2,688 k-points, spin-polarised): 1.8 min on 16 vCPUs (Intel Xeon).", "Our DFT code, r²SCAN single point (6 atoms, 1,470 k-points, spin-polarised): 47 s on 16 vCPUs (AMD EPYC).", "Together these used 97 vCPU-minutes."]}}